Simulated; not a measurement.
{"formula": "LaPdAl3", "space_group": "I4mm", "property": "vacancy", "of": {"defect": "Al vacancy", "site": ["Al", "2a", 0, 0, 0.5904], "charge": 0}, "method": {"name": "r²SCAN supercell, relaxed in a fixed cell", "program": "dft", "known_error": "In 25 pure metals the vacancy's energy was 0.3 eV from the measured one on average and up to 1.1 eV off; no alloy or metallic compound was checked, and of magnetic compounds only two oxides, whose O vacancies were 0.3 and 0.9 eV too high."}, "notes": ["It is in a supercell of 50 atoms that repeats every 9.7 Å.", "In the compound the chemical potential of Al is at most its element's, and wherever it is lower, the vacancy costs less by as much.", "An element's sites are numbered in the order in which the structure lists them."], "structure": {"cell": {"a": 4.352, "c": 10.799}, "sites": [["La", "2a", 0, 0, 0], ["Pd", "2a", 0, 0, 0.3594], ["Al", "2a", 0, 0, 0.5904], ["Al", "4b", 0, 0.5, 0.244]], "relaxed_in": "r²SCAN", "starting_structure": "a calculated one from the Alexandria database"}, "values": {"formation_energy_with_its_atom_put_in_its_element_eV": 2.13, "the_same_with_no_atom_moved_eV": 2.18, "element_as": "fcc Al (space group Fm-3m)", "change_of_net_moment_muB": 0.0}, "ground_state": {"method": "r²SCAN", "program": "dft", "energy_above_hull_meV_per_atom": 0, "magnetic_order": "none"}, "notes_on_the_results": {"notes": ["Of the sites that DFT relaxed, the cheapest is Al1.", "Relaxing moves the nearest atoms: 1 Pd by 0.05 Å outwards; 4 Al by 0.01 Å inwards on average.", "A learned potential (PET-OMat) gave DFT its first guesses, and found no other low minimum by pushing the atoms around this vacancy. Also relaxed: Al2, 0.14 eV higher (its largest move is Al's 0.16 Å)."]}, "run_times": {"this_property": ["The learned potential PET-OMat, relaxations of a supercell with a vacancy (49 atoms, 2 defect positions): 25 s on 16 vCPUs (Intel Xeon).", "r²SCAN relaxation in a fixed cell, 3 runs (18 k-points, 4 steps): from 40 s (50 atoms) to 73 s (49 atoms) on 16 vCPUs (Intel Xeon), summing to 3.0 min.", "r²SCAN single point, 9 runs: from 26 s (49 atoms, 18 k-points) to 7.5 min (49 atoms, 144 k-points) on 16 vCPUs, summing to 21 min.", "r²SCAN single point (5 atoms, 180 k-points): 16 s on 4 vCPUs (Intel Xeon).", "Together these used 6.4 vCPU-hours.", "Its runs, timed or not, include those on the perfect crystal, but not any shared ones behind its element's energy."]}}